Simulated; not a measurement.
{"formula": "Hg(IO3)2", "space_group": "P2_1", "property": "Pockels effect", "method": {"name": "r²SCAN perturbation theory for χ⁽²⁾, the Raman tensors and the Born charges, and r²SCAN+rVV10 finite displacements for the vibrations at Γ, in a clamped cell at 0 K and at low optical frequency", "program": "The DFT code, with our own scripts for combining those by Veithen, Gonze and Ghosez's formula", "known_error": "In our tests on ten bulk crystals with gaps over 1.5 eV in r²SCAN, a main entry was typically 16% from the measured one and 0.6 to 1.3 times it, but three or four times off against films of AlN and GaN, and other entries were rougher."}, "notes": ["r is in Voigt's notation, with x along a, y along b and z normal to both. Symmetry gives the entries that aren't listed, and all change sign in the inverted crystal.", "Each largest value is over all polarisations of the light and directions of the field. The field's sense, which isn't given, is the one that makes r positive, and its parts' signs follow that.", "A field E changes the refractive index n by −n³rE/2.", "The electrons' and the ions' parts are given for the six largest entries only.", "The tests that give the known error had no compound of Hg.", "The values leave out spin–orbit coupling.", "The remaining notes are on the crystal's structure and ground state.", "The gap in r²SCAN+rVV10 is typically 20 to 30% too narrow, by our tests."], "values": {"largest_r_pm_per_V": 8.53, "largest_n3r_pm_per_V": 84.3, "largest_n3r_over_the_permittivity_along_the_field_pm_per_V": 5.84, "of_the_largest_r": {"light_polarised": "at θ = 75° from z and φ = 53° from x", "field": "at θ = 89° from z and φ = 46° from x", "electrons_part_pm_per_V": 1.52, "ions_part_pm_per_V": 7.01, "clamped_permittivity_along_the_field": 14.7, "vibrations_that_give_most": [{"frequency_cm-1": 44, "part_pm_per_V": 2.41, "kinetic_energy": "53% on Hg, 27% on O and 20% on I"}, {"frequency_cm-1": 48, "part_pm_per_V": 2.13, "kinetic_energy": "55% on Hg, 26% on I and 19% on O"}]}, "of_the_largest_n3r_over_the_permittivity": {"light_polarised": "at θ = 78° from z and φ = 54° from x", "field": "at θ = 82° from z and φ = −144° from x", "refractive_index": 2.145, "r_pm_per_V": 8.3, "electrons_part_pm_per_V": 1.35, "ions_part_pm_per_V": 6.95, "clamped_permittivity_along_the_field": 14.0, "vibrations_that_give_most": [{"frequency_cm-1": 48, "part_pm_per_V": 2.35, "kinetic_energy": "55% on Hg, 26% on I and 19% on O"}, {"frequency_cm-1": 44, "part_pm_per_V": 1.92, "kinetic_energy": "53% on Hg, 27% on O and 20% on I"}]}, "r_pm_per_V": {"r22": 7.1, "r61": 6.09, "r52": 3.08, "r12": 2.66, "r43": 1.62, "r32": 1.25, "r41": 1.14, "r63": -0.47}, "electrons_parts_pm_per_V": {"r22": 1.09, "r61": 0.93, "r52": 0.33, "r12": 1.0, "r43": 0.97, "r32": 1.04}, "ions_parts_pm_per_V": {"r22": 6.0, "r61": 5.16, "r52": 2.75, "r12": 1.65, "r43": 0.65, "r32": 0.21}, "refractive_indices_for_light_polarised": {"at θ = 54° from z and φ = 180° from x": 2.07, "at θ = 36° from z and φ = 0° from x": 2.114, "along b": 2.174}}, "structure": {"cell": {"a": 5.707, "b": 5.616, "c": 8.915, "beta": 102.88}, "sites": [["Hg", "2a", 0.0792, 0, 0.1724], ["I", "2a", 0.2741, 0.4816, 0.5724], ["I", "2a", 0.4355, 0.5209, 0.1526], ["O", "2a", 0.0355, 0.6902, 0.5812], ["O", "2a", 0.1688, 0.3369, 0.0686], ["O", "2a", 0.2294, 0.3216, 0.7449], ["O", "2a", 0.3109, 0.6704, 0.3022], ["O", "2a", 0.3375, 0.7552, 0.0113], ["O", "2a", 0.4714, 0.1718, 0.3402]], "relaxed_in": "r²SCAN+rVV10", "starting_structure": "a measured one from the Crystallography Open Database"}, "ground_state": {"method": "r²SCAN+rVV10", "program": "dft", "energy_above_hull_meV_per_atom": 0, "magnetic_order": "none"}, "notes_on_the_results": {"notes": ["The electrons' response keeps r²SCAN's own gap, which is about 3.3 eV on its k-mesh, though a mesh can miss the band edges. The cell is clamped, as above its acoustic resonances, so the part that a piezoelectric strain adds is left out.", "The product n³r is largest for about the same light and field as r."]}, "run_times": {"this_property": ["r²SCAN DFPT Raman tensors and χ⁽²⁾ with their ground state (18 atoms, 18 k-points, 48-point k-mesh for the density and further k-points of its own for the field's response): 2.2 min on 16 vCPUs (Intel Xeon).", "r²SCAN+rVV10 finite-difference Γ-point phonons with their ground state (18 atoms, 36 k-points): 3.5 min on 16 vCPUs (Intel Xeon).", "r²SCAN DFPT permittivity and Born charges with their ground state (18 atoms, 36 k-points, further k-points of its own for the field's response): 19 s on 16 vCPUs (Intel Xeon).", "Together these used 97 vCPU-minutes."]}}